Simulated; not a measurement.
{"material": "Zr₃Ga₂ on Ge(111)", "family": "metallic compounds on silicon and germanium", "design": {"semiconductor": "Ge", "face": "(111)", "contact": "Zr3Ga2"}, "name": "Zr₃Ga₂ on Ge(111)", "semiconductor": "Ge", "semiconductor_face": "(111)", "contact": "Zr3Ga2", "contact_structure": "relaxed from COD 1522710", "contact_space_group": "P4/mbm", "spin": "none, so any magnetic order is left out", "terminating_element": null, "segregated_element": null, "method": "Periodic cells of alternating semiconductor and contact, each with two interfaces and its own orientation of the contact, which takes the strain. The learned potential PET-MAD chose each cell's endings and arrangement. Our DFT code then relaxed all but the semiconductor's middle in r²SCAN (PAW, 480 eV). A barrier joins r²SCAN's Fermi level to the bulk's HSE06 band edges through the electrostatic potential in that middle, with spin–orbit coupling in the valence edge. It and the interface energy are means of the cell's two interfaces. The interface energy is against the bulk semiconductor and the strained contact, whose strain energy is the learned potential's, at the chemical potentials given, which are in the middle of any range that is left free, and against the pure element for any added atoms. That with no reservoir has each cell at the potentials that favour it least, of those that the two crystals allow. A relaxation has settled once its forces are under 0.12 eV/Å and the next step promises under 0.03 eV, or once they are under 0.35 eV/Å and two steps have gained under 0.03 eV.", "check_against_measurements": {"summary": "This method failed its comparison with measurements on such contacts. Against published barriers of 12 compound contacts on Si and Ge, half of them sputtered nitrides and most with one reading, it was 0.30 eV off (root mean square). The difference between two contacts was 0.36 eV off, which is worse than the 0.26 eV of predicting none, and had the right sign in only 7 of 18 pairs that differ by 0.2 eV or more. Three of the nitrides, including the worst miss, had an amorphous layer at the interface, which the calculation lacks, but it fails without them too. SiGe and interface energies are unchecked. So these values are this method's, and aren't known to be a real contact's.", "properties": {}}, "known_limit": "In the comparison with measurements, six of the seven contacts on Ge whose electron barriers were calculated under 0.35 eV measure 0.49 to 0.60 eV. So a low calculated electron barrier on Ge, or a high one for holes, is probably not a real contact's.", "notes": ["every interface is clean and at 0 K; the search lets the outer 3 to 4 Å of each crystal mix, which for a reactive metal can take up most or all of the contact, as that may be only 11 Å thick", "the search is short and can miss the lowest arrangement, and the barriers have no image lowering or band bending", "the k-mesh is shifted to leave out the zone's centre, so states at a band's very edge aren't sampled; a negative barrier means that the Fermi level lies in the band, and its size is rough", "VASP supplied the band edges' small steps from the k-mesh to the true extrema, and the spin–orbit shift"], "caution": "Some of these results are doubtful; see the notes after them.", "electron_barrier_eV": 0.56, "hole_barrier_eV": 0.1, "hse06_band_gap_eV": 0.65, "interface_energy_J_per_m2": -0.27, "interface_energy_with_no_reservoir_J_per_m2": 0.21, "values_are": "means over the cells", "cells_without_a_result": 0, "barrier_standard_error_eV": 0.14, "barrier_standard_error_is": "from the 0.14 eV by which such a contact's cells usually scatter", "chemical_potentials_against_the_elements_eV": {"Ge": 0.0, "Zr": -0.52, "Ga": -0.78}, "cells": [{"contact_face": "(101)", "contact_strains_percent": [-2.3, -5.2], "area_angstrom2": 55.8, "formula": "Ga11Ge58Zr23", "electron_barrier_eV": 0.56, "hole_barrier_eV": 0.1, "interface_energy_J_per_m2": -0.27, "depth_of_the_deepest_atom_whose_bonding_differs_from_the_bulks_angstrom": 4.2, "k_mesh": [4, 4, 1], "largest_force_eV_per_angstrom": 0.113, "relaxation_settled": true, "thickest_mixed_layer_angstrom": 3.0, "contact_atoms": 34, "contact_atoms_over_3.6_angstrom_from_the_semiconductors": 15, "structure_from_the_learned_potential": {"lattice_angstrom": [[0.0, 6.951, 0.0], [-8.027, 0.0, 0.0], [0.062, 2.904, 34.688]], "species": ["Zr", "Ga", "Zr", "Zr", "Ga", "Zr", "Ga", "Ge", "Zr", "Ge", "Zr", "Zr", "Zr", "Ge", "Ge", "Ge", "Ge", "Ge", "Ge", "Ge", "Ge", "Ge", "Ge", "Ge", "Ge", "Ge", "Ge", "Ge", "Ge", "Ge", "Ge", "Ge", "Ge", "Ge", "Ge", "Ge", "Ge", "Ge", "Ge", "Ge", "Ge", "Ge", "Ge", "Ge", "Ge", "Ge", "Ge", "Ge", "Ge", "Ge", "Ge", "Ge", "Ge", "Ge", "Ge", "Ge", "Ge", "Ge", "Ge", "Ge", "Ge", "Ge", "Ge", "Ge", "Ge", "Zr", "Ge", "Ge", "Zr", "Ge", "Zr", "Ga", "Zr", "Ge", "Zr", "Zr", "Ga", "Zr", "Ga", "Zr", "Zr", "Ga", "Zr", "Ga", "Zr", "Zr", "Ga", "Zr", "Ga", "Zr", "Zr", "Ga"], "cartesian_positions_angstrom": [[-7.94, 0.893, -13.825], [-7.17, 5.185, -13.313], [-2.957, 2.206, -13.314], [-1.925, 5.551, -12.889], [-5.624, 1.769, -12.404], [-4.86, 4.401, -11.838], [-3.989, 0.044, -11.627], [-1.462, 0.854, -11.451], [-7.79, 3.13, -11.382], [-2.403, 3.696, -11.055], [-6.994, 6.608, -10.978], [-4.136, 2.203, -9.562], [-2.072, 5.942, -9.464], [-6.208, 4.194, -9.225], [-4.824, 6.365, -9.207], [-0.057, 1.142, -8.981], [-1.395, 3.225, -8.756], [-8.045, 5.067, -7.789], [-5.961, 1.348, -7.781], [-3.922, 4.448, -7.823], [-2.321, 1.117, -7.74], [-6.02, 1.158, -5.325], [0.0, 4.634, -5.325], [-2.007, 1.158, -5.325], [-4.013, 4.634, -5.325], [-4.013, 2.317, -4.506], [-6.02, 5.793, -4.506], [0.0, 2.317, -4.506], [-2.007, 5.793, -4.506], [-4.013, 2.317, -2.048], [-6.02, 5.793, -2.048], [0.0, 2.317, -2.048], [-2.007, 5.793, -2.048], [-2.007, 3.476, -1.229], [-4.013, 6.951, -1.229], [-6.02, 3.476, -1.229], [0.0, 6.951, -1.229], [-2.007, 3.476, 1.229], [-4.013, 6.951, 1.229], [-6.02, 3.476, 1.229], [0.0, 6.951, 1.229], [0.0, 4.634, 2.048], [-2.007, 1.158, 2.048], [-4.013, 4.634, 2.048], [-6.02, 1.158, 2.048], [0.0, 4.634, 4.506], [-2.007, 1.158, 4.506], [-4.013, 4.634, 4.506], [-6.02, 1.158, 4.506], [-6.02, 5.793, 5.325], [0.0, 2.317, 5.325], [-2.007, 5.793, 5.325], [-4.013, 2.317, 5.325], [-7.974, 2.297, 7.764], [-2.005, 5.846, 7.774], [-4.052, 2.362, 7.8], [-6.041, 5.804, 7.846], [-1.963, 3.495, 8.459], [-4.031, 0.023, 8.614], [-0.048, 0.031, 8.771], [-6.063, 3.482, 8.788], [-1.229, 3.708, 10.754], [-4.595, 6.745, 11.027], [-5.291, 2.433, 11.061], [-1.037, 0.644, 11.05], [-7.062, 5.246, 11.357], [-3.552, 4.125, 11.416], [-6.851, 2.937, 12.913], [-2.387, 6.082, 12.852], [-7.826, 0.299, 13.249], [-1.49, 2.601, 13.269], [-5.253, 6.402, 13.539], [-4.502, 3.751, 13.948], [-3.613, 1.199, 14.418], [-7.349, 4.968, 14.712], [-6.361, 1.574, 15.278], [-2.114, 4.636, 15.22], [-1.302, 0.316, 15.721], [-0.539, 2.916, 16.172], [-4.246, 6.066, 16.238], [-3.286, 2.58, 16.82], [-6.963, 6.417, 17.06], [-6.207, 3.792, 17.528], [-5.386, 1.17, 17.95], [-1.1, 5.009, 17.984], [-0.104, 1.536, 18.586], [-3.842, 4.658, 18.681], [-3.001, 0.322, 19.08], [-2.252, 2.975, 19.536], [-5.904, 6.06, 19.857], [-4.95, 2.538, 20.398], [-0.644, 6.383, 20.399]]}, "structure_relaxed_in_r2scan": {"lattice_angstrom": [[0.0, 6.951, 0.0], [-8.027, 0.0, 0.0], [0.139, 2.884, 34.663]], "species": ["Zr", "Ga", "Zr", "Zr", "Ga", "Zr", "Ga", "Ge", "Zr", "Ge", "Zr", "Zr", "Zr", "Ge", "Ge", "Ge", "Ge", "Ge", "Ge", "Ge", "Ge", "Ge", "Ge", "Ge", "Ge", "Ge", "Ge", "Ge", "Ge", "Ge", "Ge", "Ge", "Ge", "Ge", "Ge", "Ge", "Ge", "Ge", "Ge", "Ge", "Ge", "Ge", "Ge", "Ge", "Ge", "Ge", "Ge", "Ge", "Ge", "Ge", "Ge", "Ge", "Ge", "Ge", "Ge", "Ge", "Ge", "Ge", "Ge", "Ge", "Ge", "Ge", "Ge", "Ge", "Ge", "Zr", "Ge", "Ge", "Zr", "Ge", "Zr", "Ga", "Zr", "Ge", "Zr", "Zr", "Ga", "Zr", "Ga", "Zr", "Zr", "Ga", "Zr", "Ga", "Zr", "Zr", "Ga", "Zr", "Ga", "Zr", "Zr", "Ga"], "cartesian_positions_angstrom": [[-7.958, 0.905, -13.842], [-7.212, 5.218, -13.328], [-2.942, 2.186, -13.301], [-1.961, 5.583, -12.906], [-5.635, 1.775, -12.374], [-4.865, 4.398, -11.838], [-4.028, 0.047, -11.632], [-1.461, 0.854, -11.465], [-7.819, 3.176, -11.422], [-2.406, 3.703, -11.092], [-7.011, 6.61, -10.976], [-4.116, 2.212, -9.547], [-2.071, 5.934, -9.482], [-6.182, 4.202, -9.233], [-4.805, 6.379, -9.183], [-0.07, 1.133, -8.972], [-1.429, 3.204, -8.774], [-8.059, 5.022, -7.799], [-5.953, 1.35, -7.795], [-3.906, 4.431, -7.789], [-2.315, 1.075, -7.72], [-6.02, 1.158, -5.325], [0.0, 4.634, -5.325], [-2.007, 1.158, -5.325], [-4.013, 4.634, -5.325], [-4.013, 2.317, -4.506], [-6.02, 5.793, -4.506], [0.0, 2.317, -4.506], [-2.007, 5.793, -4.506], [-4.013, 2.317, -2.048], [-6.02, 5.793, -2.048], [0.0, 2.317, -2.048], [-2.007, 5.793, -2.048], [-2.007, 3.476, -1.229], [-4.013, 6.951, -1.229], [-6.02, 3.476, -1.229], [0.0, 6.951, -1.229], [-2.007, 3.476, 1.229], [-4.013, 6.951, 1.229], [-6.02, 3.476, 1.229], [0.0, 6.951, 1.229], [0.0, 4.634, 2.048], [-2.007, 1.158, 2.048], [-4.013, 4.634, 2.048], [-6.02, 1.158, 2.048], [0.0, 4.634, 4.506], [-2.007, 1.158, 4.506], [-4.013, 4.634, 4.506], [-6.02, 1.158, 4.506], [-6.02, 5.793, 5.325], [0.0, 2.317, 5.325], [-2.007, 5.793, 5.325], [-4.013, 2.317, 5.325], [-7.976, 2.328, 7.745], [-2.003, 5.851, 7.778], [-4.048, 2.364, 7.796], [-6.025, 5.822, 7.856], [-1.971, 3.498, 8.45], [-4.024, 0.033, 8.632], [-0.043, 0.067, 8.738], [-6.06, 3.483, 8.779], [-1.229, 3.71, 10.75], [-4.569, 6.658, 11.024], [-5.365, 2.42, 11.024], [-0.985, 0.628, 11.061], [-7.064, 5.244, 11.38], [-3.557, 4.024, 11.502], [-6.874, 2.973, 12.944], [-2.403, 6.065, 12.814], [-7.821, 0.3, 13.261], [-1.508, 2.592, 13.308], [-5.23, 6.386, 13.514], [-4.525, 3.742, 14.004], [-3.621, 1.193, 14.427], [-7.33, 5.017, 14.749], [-6.372, 1.559, 15.268], [-2.092, 4.633, 15.217], [-1.318, 0.313, 15.781], [-0.544, 2.916, 16.158], [-4.223, 6.067, 16.262], [-3.296, 2.556, 16.805], [-6.917, 6.419, 17.079], [-6.194, 3.8, 17.51], [-5.376, 1.176, 17.955], [-1.047, 4.998, 18.002], [-0.092, 1.557, 18.589], [-3.803, 4.659, 18.676], [-2.943, 0.316, 19.04], [-2.253, 2.966, 19.516], [-5.838, 6.037, 19.863], [-4.937, 2.574, 20.344], [-0.57, 6.366, 20.4]]}}], "notes_on_the_results": {"notes": ["in its cell the two crystals have mixed, so the interface isn't abrupt: the barrier there is that of the mixed layer found, and not of the contact's own crystal and face, and the interface energy includes the heat of that reaction, as far as this thin cell and short search let it go", "the search could add or remove atoms at the chemical potentials given, as if from a reservoir, and the interface energy includes what that gained; had the two crystals been their only source, with pure elements left over, the same cells would give 0.21 J/m², or less if those elements reacted in turn"]}, "run_times": ["structure search with the learned potential PET-MAD, 3 runs (92 to 175 atoms): 659 to 913 s each on 16 vCPUs (AMD EPYC).", "r²SCAN relaxation in our DFT code (92 atoms): 120 s on 16 vCPUs (Intel Xeon).", "r²SCAN single point in our DFT code (92 atoms): 717 s on 16 vCPUs (Intel Xeon)."]}